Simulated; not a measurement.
{"formula": "RbAg2TaS4", "space_group": "Ama2", "property": "spin–orbit splittings at the band edges", "method": {"name": "r²SCAN with spin–orbit coupling", "program": "dft", "known_error": "In our tests on 11 semiconductors with no atom heavier than tellurium, r²SCAN's split-off energies were typically 5% under the measured ones (in Carrier and Wei, arXiv:cond-mat/0403409), while its gaps are usually too narrow, and its spin splittings have had only one test against measurement (Sakano et al., arXiv:1205.3005)."}, "notes": ["The bands, and so the gap, were made self-consistent with spin–orbit coupling, with no atom moved.", "Coordinates of k are in the reciprocal axes of the conventional cell.", "The remaining notes are on the crystal's structure and ground state.", "r²SCAN+rVV10 puts Cu's and Ag's filled d levels too high, so such a compound's gap is typically 0.6 to 1.1 eV too narrow, and can close."], "values": {"r²SCAN_gap_without_the_coupling_eV": 2.39, "r²SCAN_gap_with_the_coupling_eV": 2.36, "valence_top_at": "near k = (0.17, 0.5, 0.5)", "conduction_bottom_at": "near k = (0.04, 0.02, 0.44)", "valence_spin_splitting_meV": 24, "conduction_spin_splitting_meV": 15}, "structure": {"cell": {"a": 7.678, "b": 19.075, "c": 5.926}, "sites": [["Rb", "4b", 0.25, 0.1765, 0], ["Ag", "4a", 0, 0, 0.3195], ["Ag", "4b", 0.25, 0.3829, 0.2496], ["Ta", "4b", 0.25, 0.3822, 0.7485], ["S", "4b", 0.25, 0.2841, 0.5316], ["S", "4b", 0.25, 0.4834, 0.5287], ["S", "8c", 0.0016, 0.3778, 0.9695]], "relaxed_in": "r²SCAN+rVV10", "starting_structure": "a guess, made by putting other elements into another crystal's structure, and relaxing or resizing it with learned potentials"}, "ground_state": {"method": "r²SCAN+rVV10", "program": "dft", "energy_above_hull_meV_per_atom": 13, "magnetic_order": "none"}, "notes_on_the_results": {"notes": ["Without the coupling, neither edge is a threefold level that lies clear of the other bands, so no split-off energy is given.", "Spins at the valence edge: the band's two branches lie 24 meV apart. The edge lies 0.136 Å⁻¹ from the zone-boundary point k = (0, 0.5, 0.5), where time reversal makes them meet, and 20 meV higher than the band there. The mean of the two branches is higher at the edge too, and without the coupling the edge already lies 0.21 Å⁻¹ from that point. So it has been moved by something besides the splitting, and no linear coefficient describes it. Close to that point the band's branches part by 2αk, with α of 0.30 eV Å along [1 0 0] and next to nothing across it, which doesn't count as the edge's.", "Spins at the conduction edge: the band's two branches lie 15 meV apart. The edge lies 0.175 Å⁻¹ from the zone-boundary point k = (0, 0.5, 0.5), where time reversal makes them meet, and 16 meV lower than the band there. That is more than the splitting, so the edge has been moved by something else, and no linear coefficient describes it. Close to that point the band's branches part by 2αk, with α of 0.21 eV Å along [1 0 0], 0.15 roughly along [0 0 1], and next to nothing at right angles to both, which doesn't count as the edge's."]}, "run_times": {"this_property": ["r²SCAN single point, 2 runs (16 atoms): 26 s (24 k-points) and 63 s (120 k-points) on 4 vCPUs (Intel Xeon).", "r²SCAN single point with band energies, 2 runs (16 atoms, 24 k-points): 9 s (bands at 51 k-points) and 20 s (bands at 30 k-points) on 16 vCPUs.", "r²SCAN single point with band energies, 2 runs (16 atoms, 24 k-points, bands at 9 k-points): 31 to 50 s each on 4 vCPUs (Intel Xeon).", "r²SCAN+SOC single point with band energies (16 atoms, 24 k-points, with a search for the band edges over many further k-points): 61 s on 16 vCPUs (AMD EPYC).", "Together these used 35 vCPU-minutes."]}}